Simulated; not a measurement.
{"formula": "Sr3Al2Ge3", "space_group": "Cmcm", "property": "optical response and colour of a metal", "method": {"name": "r²SCAN", "program": "dft", "known_error": "In our tests on 21 metals, its reflectance near 633 nm missed the measured one by 4 percentage points in the median, but by 19 to 28 in copper, TiN and AuAl₂, and in an earlier test by 38 in VN."}, "notes": ["The spectrum is that of independent particles, without local fields or spin–orbit coupling. The free electrons' damping isn't calculated, but taken as 0.1 eV. The transitions between bands are smeared by 0.1 eV, and their lifetimes, which would smooth peaks and dips, are left out.", "A reflectance is a flat surface's at normal incidence, and the colour is that of its mirror reflection in daylight. They and ε are means over polarisations. The film is free-standing and has that mean ε, and the sunlight is AM1.5G. The sphere is far smaller than the wavelength, and a value for a range is a mean over photon energy."], "caution": "Some of these results are doubtful; see the notes after them.", "structure": {"cell": {"a": 4.446, "b": 12.381, "c": 15}, "sites": [["Sr", "4c", 0, 0.1568, 0.25], ["Sr", "8f", 0, 0.4317, 0.108], ["Al", "8f", 0, 0.2626, 0.5924], ["Ge", "4c", 0, 0.8433, 0.25], ["Ge", "8f", 0, 0.1402, 0.0482]], "relaxed_in": "r²SCAN", "starting_structure": "a calculated one from the Alexandria database"}, "values": {"unscreened_plasma_energy_of_free_electrons_eV": null, "polarisation_of_plasmon_and_onset": "none, as they are those of the mean ε", "lowest_plasmon_eV": null, "interband_onset_eV": null, "reflectance_percent": {"450 nm": 51, "550 nm": 47, "633 nm": 43, "650 nm": 43}, "permittivity_at_633_nm": {"ε1": 13, "ε2": 14}, "interband_ε2": {"0.5 eV": 18, "0.75 eV": 14, "1 eV": 14, "1.25 eV": 15, "1.5 eV": 16, "2 eV": 15, "3 eV": 20, "5 eV": 6.4}, "colour_CIELAB": {"L*": 74, "a*": -2, "b*": -4, "C*": 4}, "sunlight_absorbed_by_an_opaque_piece_percent": 54, "daylight_through_a_10_nm_film_percent": 24, "width_of_hyperbolic_range_eV": 0.0, "absorption_of_a_small_sphere_in_water_um2_per_um3": {"400 to 700 nm": 9.5, "700 to 1350 nm": 4.0}, "mean_interband_ε2_from_800_to_2500_nm": 15}, "ground_state": {"method": "r²SCAN", "program": "dft", "energy_above_hull_meV_per_atom": 30, "magnetic_order": "none"}, "notes_on_the_results": {"notes": ["In this method it is a semimetal, whose few free carriers depend on how the Fermi level is smeared. Their plasma energy comes out about 1.0 eV (1.4 along a, 0.8 along b and 0.8 along c), which is too rough to count as a value, and the plasmon gets none either.", "Up to 8 eV, the mean ε₂ of the transitions between bands has a local peak of 21 at 2.7 eV. It is already over 1 at 0.3 eV, the lowest energy that is looked at, so no onset is given.", "At 633 nm, by axis, ε is 9.9 + 13i along a, 15 + 9.2i along b and 15 + 20i along c. Depending on the polarisation, it reflects 41% along a, 39% along b and 49% along c, a contrast of 10 points.", "The absorption of a small sphere of it in water has no strong, clear peak between 0.5 and 5 eV, but rises to 84 μm² per μm³ by 5 eV. The sphere's plasmon needs ε₁ near −3.5 and a small ε₂.", "From 3.03 eV to 3.34 eV, ε₁ is negative for one polarisation and positive for another. But to count as hyperbolic it has to be larger in size than ε₂ in both, and no such range is 0.05 eV wide. Within that stretch it comes nearest at 3.18 eV, where ε is −1.7 + 20i along a, 3.3 + 19i along b and −3.2 + 20i along c."]}, "run_times": {"this_property": ["r²SCAN single point with independent-particle optics (16 atoms, 180 k-points, 224 bands, k·p interpolation between the k-points): 58 s on 16 vCPUs (AMD EPYC)."]}}